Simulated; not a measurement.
{"formula": "LiCu5Br12", "space_group": "C2/m", "property": "band gap", "method": {"name": "HSE06, without phonons or spin–orbit coupling", "program": "dft", "known_error": "In our tests on 44 magnetic insulators of 3d metals, HSE06 missed the measured gap, mostly an edge of absorption, by 0.7 eV on average, and was usually too wide."}, "notes": ["HSE06 can hold up moments and open a false gap in a compound of more than divalent copper that is really a metal.", "The remaining notes are on the crystal's structure and ground state.", "r²SCAN+rVV10 can choose the wrong magnetic order, or give one to a crystal that really has none."], "caution": "The crystal's structure or ground state is in some doubt; see the notes after the results.", "values": {"band_gap_eV": 0.57, "gap_type": null, "least_direct_gap_eV": null, "sizes_of_the_largest_moments_within_atomic_spheres_μB": {"Cu": 0.56, "Br": 0.16}}, "structure": {"cell": {"a": 7.101, "b": 10.449, "c": 12.428, "beta": 102.33}, "sites": [["Li", "2a", 0, 0, 0], ["Cu", "2d", 0, 0.5, 0.5], ["Cu", "4g", 0, 0.33, 0], ["Cu", "4h", 0, 0.1676, 0.5], ["Br", "4i", 0.0685, 0, 0.3789], ["Br", "4i", 0.3411, 0, 0.8855], ["Br", "8j", 0.0717, 0.3334, 0.3798], ["Br", "8j", 0.1683, 0.1789, 0.1249]], "relaxed_in": "r²SCAN+rVV10", "starting_structure": "a calculated one from the Alexandria database"}, "ground_state": {"method": "r²SCAN+rVV10", "program": "dft", "energy_above_hull_meV_per_atom": 21, "band_gap_eV": 0.15, "magnetic_order": "antiferromagnetic", "kind_of_order_is_decided_in_this_method": false}, "notes_on_the_results": {"notes": ["Whether the gap is direct is left open, since the calculated cell, of 36 atoms, is nearly 6 copies of a smaller one, whose bands it folds together.", "The remaining notes are on the crystal's structure and ground state.", "The magnetic order is undecided, since the lowest states are too close to rank with confidence."]}, "run_times": {"this_property": ["HSE06 single point with band energies, 3 runs (36 atoms, 8 k-points, spin-polarised): from 2.4 min to 2.7 min (both of those: bands at 10 k-points) on 32 vCPUs (Intel Xeon), summing to 7.7 min.", "PBEsol+U single point, 2 runs (36 atoms, 4 k-points, spin-polarised): 14 to 32 s each on 4 vCPUs.", "PBEsol+U search for the lowest filling of the orbitals (36 atoms, 4 k-points, spin-polarised, light settings): 70 s on 4 vCPUs (Intel Xeon).", "Together these used 4.2 vCPU-hours."]}}